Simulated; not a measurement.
{"formula": "Ag3CrF7", "space_group": "Cmmm", "property": "magnetic ground state among collinear orders", "method": {"name": "r²SCAN+U (U = 1 eV on Cr)", "program": "dft", "known_error": "On oxides and halides with a U in our tests, it told rightly whether a magnet has a net moment or is an antiferromagnet in 158 of 184, missed measured ordered moments by 0.3 μB on average, and gave an order to 10 of 11 that really have none. Its competing phases and elements may have used any of our builds. Put on one zero, their energies agreed within 0.13 meV per atom in nine of ten, but about one magnetic run in fifty ended in another state."}, "notes": ["The moments are spins alone, and a site's is that within a sphere whose radius is about 0.4 of its atom's shortest bond.", "A label such as Ag1 counts that element's sites, in the structure's order.", "The polarisation is averaged over about 0.1 eV."], "caution": "Some of these results are doubtful; see the notes after them.", "values": {"magnetic_order": "ferrimagnetic", "kind_of_order_is_decided_in_this_method": true, "net_moment_μB_per_formula_unit": 2.0, "magnetisation_T": 0.15, "site_moments_μB": {"Ag1": -0.06, "Ag2": -0.28, "Cr": 2.36, "F2": -0.11}, "spin_polarisation_at_fermi_level_percent": 100, "whole_band_gap_of_the_insulating_spin_eV": 2.47, "list_of_orders": [{"order": "parallel spins on Cr with Ag2 opposed", "energy_meV_per_magnetic_atom": -44}, {"order": "spins opposed in all of the Cr–Cr pairs at 3.86 Å and all at 6.52 Å", "energy_meV_per_magnetic_atom": -28}, {"order": "spins opposed in none of the Cr–Cr pairs at 3.86 Å and all at 6.52 Å", "energy_meV_per_magnetic_atom": -11.9}, {"order": "parallel spins", "energy_meV_per_magnetic_atom": 0}]}, "structure": {"cell": {"a": 7.428, "b": 10.723, "c": 3.857}, "sites": [["Ag", "2a", 0, 0, 0], ["Ag", "4f", 0.25, 0.25, 0.5], ["Cr", "2b", 0.5, 0, 0], ["F", "2c", 0.5, 0, 0.5], ["F", "4j", 0, 0.1434, 0.5], ["F", "8p", 0.1831, 0.3769, 0]], "relaxed_in": "r²SCAN+U (U = 1 eV on Cr)", "starting_structure": "a guess, made by putting other elements into another crystal's structure, and relaxing or resizing it with learned potentials"}, "ground_state": {"method": "r²SCAN+U", "program": "dft", "energy_above_hull_meV_per_atom": 0}, "notes_on_the_results": {"notes": ["By their coarse meshes of k-points, the list's energies can be several meV off.", "The pairs that F bridges at over 140° are Cr–F–Cr at 3.86 Å (180°), all parallel.", "This is the lowest state found from 13 collinear starts. The list's distances and energies, per Cr, are from rougher runs with fewer k-points, on the structure relaxed from parallel spins. With the two compared states relaxed and with the full k-points, the best other state whose large spins aren't parallel lies 12.1 meV per Cr higher. The list leaves out further states, from +16.9 up.", "The electrons with a U may settle in several states, and this is the lowest that a search found in this cell.", "The ground state's Fermi level lies about 0.4 eV below a gap of about 1.6 eV, with 1 hole between them for every 11 atoms. It is a half-metal, with its gap in the minority spin.", "The crystal comes out as a metal with its U, which suits insulators: a U favours moments, and an order of charges or orbitals that would open a gap can be missed."]}}